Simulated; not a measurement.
{"material": "amorphous SiO₂/largely crystalline HfO₂ with an oxide layer of 75% P and 25% Ta", "family": "dipole layers between amorphous silica and largely crystalline hafnia", "design": {"dopant": "Ta", "codopant": "P", "share": 75}, "added_cations_1e14_per_cm2": {"P": 5.44, "Ta": 1.81}, "method": "Learned potentials made this structure. NEP89 quenched the two films, and PET-MAD relaxed them, and then, with every mass set to 25 u, melted the middle of the stack at 5000 K, held it at 3200 K for 4.5 ps, cooled it to 1400 K in 9 ps and then to 100 K, and relaxed it. r²SCAN at 500 eV (PAW, Γ point, dipole correction) then relaxed it for up to 12 steps, towards 0.12 eV/Å. Atoms tagged 0 stayed where the potentials put them, and those tagged 2 moved as one body. The undoped stacks' and crystalline oxides' values were calculated beforehand in the DFT code, with the same PAW files. A threshold shift is the vacuum step of a blank, which is the same stack with a layer of HfO₂, less this stack's. In trials with P alone, no chain of bonds joined the silica to the hafnia in 3 of 16 cells. The shift of such a cell is that of two separate faces with the oxide between them, and not of a bonded gate stack.", "check_against_measurements": "This method missed its check: for six elements, differences between mean shifts were 0.32 V off, where 0.25 was allowed and predicting no change gives 0.44. That supports a large change's direction, and not its size. The other quantities are unchecked.", "limits": "There is no silicon channel, gate metal or fixed charge, and the layer was put at the interface by hand. The potentials have no explicit long-range electrostatics. PET-MAD's energies favour large dipoles more than r²SCAN's do, so it probably exaggerates differences between layers. The slab's free faces can set its gap. The melt's height is fixed by an assumed volume for each oxide, which the added thickness mostly repeats.", "note": "This is one small glass. Its step scatters from glass to glass by 0.6 to 1.2 V, depending on the layer, so only the mean of many is a prediction. A state's shares are as the DFT code divides it among the atoms, and another division would give other shares.", "zero_of_the_shifts": "The blank only adds HfO₂ to HfO₂, which should shift nothing, yet its vacuum step lies 0.26 ± 0.05 V from that of the stack with no layer, for an unknown cause. So the zero of these shifts is unsure by about that much, and those from the blank were mostly more negative than the measured ones.", "r2SCAN": {"vacuum_step_hafnia_less_silica_eV": -1.01, "slab_gap_eV": 3.67, "highest_filled_state_shares": {"O": 0.95, "Si": 0.0, "Hf": 0.05, "P": 0.0, "Ta": 0.0}, "lowest_empty_state_shares": {"O": 0.34, "Si": 0.0, "Hf": 0.03, "P": 0.01, "Ta": 0.61}, "threshold_shift_V": -0.49, "largest_force_left_eV_per_angstrom": 0.288, "dopants": {"P": {"effective_coordination_number": 3.85, "oxygen_bond_angstrom": 1.533, "share_of_its_oxygens_on_Si": 0.05, "share_of_its_oxygens_on_Hf": 0.55}, "Ta": {"effective_coordination_number": 3.94, "oxygen_bond_angstrom": 1.878, "share_of_its_oxygens_on_Si": 0.0, "share_of_its_oxygens_on_Hf": 0.38}}, "Si_O_Si_bridges": 47, "oxygens_on_one_Si": 2, "O_O_bonds": 0}, "structure_from_the_learned_potentials": {"cell_angstrom": [10.5, 10.5, 30.0], "elements": "O Si O O O O Si O O O Si O O O Si O O Si O Si O Si O O O Si O Si Si O Si Si O O O O Si O O O O O Si O O O O O Si Si Si Si O O O O O O O O Si O O Si Si Si O O Si O Si O O Hf O Hf Hf Hf Hf O Hf O Hf Hf O O Hf O Hf O Hf O Hf O O Hf O O O Hf O Hf O O O O O O O O O O Hf O O O O O O O O O O O Hf Hf Hf O Hf O O Hf O O O O Hf O Hf O Hf O O O P P O O O O O P O O P P Ta P O O O O O O O O Ta O O O O O", "tags": "0101000010011010010001010111010000100011110111101101010110111110100100111122112212211212121122221111122122211221212221111222122111121211122221211111111111111111111111111111", "positions_angstrom": [[2.121, 7.28, 5.112], [6.529, 9.247, 9.702], [10.264, 1.556, 7.847], [5.034, 2.959, 13.289], [2.691, 8.242, 7.602], [8.355, 8.876, 6.667], [4.831, 10.38, 5.996], [0.05, 10.174, 5.887], [6.74, 1.159, 12.628], [6.27, 8.581, 8.235], [0.687, 0.964, 6.624], [2.51, 9.338, 11.254], [1.297, 2.477, 9.912], [10.127, 7.461, 5.484], [1.461, 8.114, 11.212], [0.096, 8.623, 7.899], [5.405, 4.219, 6.262], [5.182, 5.673, 10.066], [1.073, 3.748, 7.452], [0.381, 2.865, 8.607], [3.674, 9.359, 5.418], [9.062, 3.682, 10.709], [3.021, 3.514, 5.589], [7.953, 8.534, 10.137], [0.8, 4.905, 5.129], [5.254, 4.373, 12.566], [6.612, 5.218, 12.951], [5.304, 1.336, 13.333], [0.868, 6.426, 5.696], [5.274, 4.257, 10.914], [1.425, 3.586, 5.877], [3.498, 0.993, 8.219], [4.831, 1.484, 5.522], [4.603, 10.494, 7.589], [6.927, 0.333, 9.977], [6.742, 6.724, 6.505], [9.913, 8.779, 6.437], [4.023, 2.496, 7.821], [3.501, 0.72, 9.801], [2.248, 4.507, 11.202], [8.623, 10.201, 11.947], [8.277, 5.036, 10.974], [6.857, 8.356, 6.749], [3.789, 6.372, 10.483], [1.937, 6.959, 12.259], [9.631, 3.717, 9.194], [6.32, 6.621, 10.714], [1.055, 6.288, 7.315], [2.97, 5.825, 11.776], [7.399, 6.098, 11.813], [1.317, 7.613, 8.205], [8.832, 8.65, 11.501], [0.813, 2.128, 5.474], [10.436, 8.527, 11.498], [2.126, 0.716, 7.366], [2.485, 8.364, 18.397], [0.989, 4.056, 14.591], [6.137, 9.443, 5.753], [8.315, 2.284, 10.958], [1.412, 7.375, 9.767], [3.885, 10.182, 11.019], [10.317, 3.725, 11.726], [3.98, 5.328, 12.943], [5.452, 5.758, 6.876], [7.652, 0.868, 11.34], [3.242, 7.932, 6.084], [4.287, 6.706, 6.269], [5.112, 9.196, 10.546], [4.372, 2.923, 6.278], [5.309, 5.519, 8.482], [1.298, 3.259, 11.341], [8.247, 7.37, 12.374], [9.344, 9.581, 18.936], [4.451, 5.67, 19.689], [2.537, 3.354, 22.866], [4.288, 4.768, 23.352], [7.748, 5.298, 19.383], [9.625, 3.026, 20.868], [4.287, 10.016, 23.366], [6.042, 5.88, 23.072], [5.805, 8.504, 20.707], [9.536, 3.35, 22.87], [0.787, 4.766, 23.352], [2.523, 8.945, 20.598], [2.009, 2.303, 18.113], [2.537, 0.628, 23.07], [9.746, 8.48, 20.717], [4.286, 8.642, 24.838], [1.553, 3.741, 16.596], [7.784, 3.393, 24.825], [5.678, 0.616, 16.872], [7.995, 1.787, 20.735], [9.538, 2.1, 24.454], [2.537, 8.602, 22.882], [4.284, 3.396, 24.823], [0.788, 10.014, 23.366], [5.822, 4.877, 15.65], [9.554, 4.196, 19.253], [2.578, 4.786, 19.415], [0.58, 5.639, 19.448], [6.195, 9.446, 19.017], [7.789, 4.766, 23.356], [0.787, 6.2, 24.883], [7.796, 9.471, 21.123], [4.288, 0.957, 24.883], [6.035, 3.356, 22.868], [6.035, 8.604, 22.883], [0.709, 4.608, 21.242], [7.823, 4.425, 21.197], [0.788, 0.956, 24.884], [0.79, 3.395, 24.823], [5.07, 9.099, 16.356], [2.538, 7.347, 24.462], [4.305, 4.555, 21.322], [7.793, 6.2, 24.886], [9.537, 0.623, 23.075], [6.04, 0.628, 23.072], [0.723, 9.747, 21.261], [5.472, 0.887, 14.89], [4.206, 8.817, 13.916], [1.522, 10.416, 17.245], [9.539, 5.878, 23.068], [9.536, 8.6, 22.881], [4.288, 6.201, 24.882], [5.932, 2.781, 20.668], [7.786, 10.014, 23.368], [6.038, 2.104, 24.453], [7.584, 4.552, 17.378], [2.488, 3.185, 20.786], [0.82, 2.085, 20.698], [4.104, 2.093, 20.725], [2.538, 2.105, 24.452], [3.976, 7.446, 20.454], [2.536, 5.88, 23.067], [1.03, 7.418, 20.391], [4.294, 9.77, 21.283], [7.625, 0.268, 19.424], [7.788, 0.955, 24.888], [9.539, 7.346, 24.462], [0.788, 8.642, 24.838], [6.039, 7.349, 24.463], [6.132, 1.494, 19.027], [7.783, 8.64, 24.839], [5.922, 4.235, 19.341], [4.189, 8.441, 15.318], [6.74, 3.78, 16.4], [4.249, 0.587, 12.329], [7.673, 3.066, 15.365], [6.384, 6.687, 20.026], [8.01, 8.034, 16.651], [9.205, 6.756, 19.703], [1.808, 8.84, 17.159], [10.147, 2.032, 14.024], [9.505, 10.327, 15.4], [4.533, 5.58, 16.27], [1.128, 2.599, 14.106], [9.162, 9.268, 16.975], [2.492, 0.861, 18.149], [2.634, 8.554, 15.876], [3.806, 0.77, 17.421], [1.738, 2.392, 12.684], [7.866, 0.506, 17.158], [0.41, 8.28, 16.907], [5.782, 2.724, 16.864], [2.493, 0.239, 19.505], [4.784, 6.056, 17.665], [9.081, 1.678, 15.589], [1.945, 1.934, 15.182], [3.374, 4.619, 16.158], [4.358, 6.825, 15.363], [10.186, 2.468, 16.713], [0.801, 5.257, 17.481]]}, "structure_after_r2SCAN": {"cell_angstrom": [10.5, 10.5, 30.0], "elements": "O Si O O O O Si O O O Si O O O Si O O Si O Si O Si O O O Si O Si Si O Si Si O O O O Si O O O O O Si O O O O O Si Si Si Si O O O O O O O O Si O O Si Si Si O O Si O Si O O Hf O Hf Hf Hf Hf O Hf O Hf Hf O O Hf O Hf O Hf O Hf O O Hf O O O Hf O Hf O O O O O O O O O O Hf O O O O O O O O O O O Hf Hf Hf O Hf O O Hf O O O O Hf O Hf O Hf O O O P P O O O O O P O O P P Ta P O O O O O O O O Ta O O O O O", "tags": "0101000010011010010001010111010000100011110111101101010110111110100100111122112212211212121122221111122122211221212221111222122111121211122221211111111111111111111111111111", "positions_angstrom": [[2.121, 7.28, 5.112], [6.483, 9.211, 9.715], [10.264, 1.556, 7.847], [4.944, 2.863, 13.155], [2.691, 8.242, 7.602], [8.355, 8.876, 6.667], [4.831, 10.38, 5.996], [0.05, 10.174, 5.887], [6.8, 1.125, 12.773], [6.27, 8.581, 8.235], [0.687, 0.964, 6.624], [2.435, 9.286, 11.201], [1.285, 2.457, 9.901], [10.127, 7.461, 5.484], [1.408, 8.044, 11.204], [0.096, 8.623, 7.899], [5.405, 4.219, 6.262], [5.143, 5.645, 10.058], [1.073, 3.748, 7.452], [0.381, 2.865, 8.607], [3.674, 9.359, 5.418], [9.024, 3.669, 10.689], [3.021, 3.514, 5.589], [7.906, 8.507, 10.148], [0.8, 4.905, 5.129], [5.226, 4.304, 12.511], [6.608, 5.096, 12.925], [5.227, 1.252, 13.258], [0.868, 6.426, 5.696], [5.257, 4.212, 10.86], [1.425, 3.586, 5.877], [3.498, 0.993, 8.219], [4.831, 1.484, 5.522], [4.603, 10.494, 7.589], [6.831, 0.297, 10.074], [6.742, 6.724, 6.505], [9.913, 8.779, 6.437], [4.023, 2.496, 7.821], [3.458, 0.679, 9.781], [2.247, 4.41, 11.262], [8.609, 10.166, 11.942], [8.252, 5.042, 10.923], [6.857, 8.356, 6.749], [3.722, 6.301, 10.441], [1.878, 6.876, 12.229], [9.602, 3.684, 9.18], [6.25, 6.595, 10.761], [1.055, 6.288, 7.315], [2.939, 5.767, 11.759], [7.357, 6.047, 11.818], [1.317, 7.613, 8.205], [8.786, 8.6, 11.512], [0.813, 2.128, 5.474], [10.382, 8.446, 11.497], [2.126, 0.716, 7.366], [1.638, 7.862, 18.024], [0.595, 3.788, 14.527], [6.137, 9.443, 5.753], [8.247, 2.28, 10.977], [1.367, 7.324, 9.755], [3.824, 10.086, 10.943], [10.285, 3.712, 11.695], [3.994, 5.302, 12.89], [5.452, 5.758, 6.876], [7.627, 0.847, 11.384], [3.242, 7.932, 6.084], [4.287, 6.706, 6.269], [5.032, 9.088, 10.468], [4.372, 2.923, 6.278], [5.309, 5.519, 8.482], [1.26, 3.196, 11.35], [8.176, 7.337, 12.392], [8.527, 8.895, 18.681], [3.61, 5.014, 19.444], [1.675, 2.626, 22.639], [3.426, 4.04, 23.125], [6.902, 4.677, 19.247], [8.781, 2.322, 20.639], [3.425, 9.287, 23.138], [5.18, 5.152, 22.844], [4.92, 7.799, 20.534], [8.674, 2.622, 22.643], [-0.075, 4.037, 23.125], [1.68, 8.327, 20.286], [1.192, 1.791, 18.047], [1.675, -0.1, 22.842], [8.902, 7.846, 20.489], [3.424, 7.913, 24.61], [0.979, 3.398, 16.626], [6.922, 2.664, 24.597], [5.0, 0.328, 16.729], [7.163, 1.082, 20.508], [8.676, 1.371, 24.227], [1.675, 7.874, 22.655], [3.422, 2.668, 24.596], [-0.074, 9.286, 23.138], [5.188, 4.594, 15.439], [8.704, 3.542, 19.062], [1.755, 4.115, 18.963], [-0.302, 5.021, 19.24], [5.31, 8.762, 18.908], [6.927, 4.038, 23.128], [-0.075, 5.472, 24.656], [6.972, 8.764, 20.931], [3.426, 0.229, 24.655], [5.173, 2.628, 22.641], [5.173, 7.875, 22.655], [-0.066, 3.936, 20.986], [6.947, 3.683, 20.994], [-0.074, 0.228, 24.656], [-0.072, 2.666, 24.595], [4.377, 8.836, 16.19], [1.676, 6.619, 24.234], [3.336, 3.948, 21.069], [6.931, 5.472, 24.658], [8.675, -0.105, 22.847], [5.178, -0.1, 22.844], [-0.109, 9.081, 21.025], [5.173, 0.672, 14.743], [3.731, 8.491, 13.718], [0.802, 10.022, 16.96], [8.677, 5.15, 22.84], [8.674, 7.871, 22.653], [3.426, 5.473, 24.654], [5.147, 2.121, 20.436], [6.924, 9.285, 23.14], [5.176, 1.376, 24.225], [6.909, 4.287, 17.193], [1.647, 2.509, 20.507], [-0.022, 1.407, 20.515], [3.303, 1.478, 20.495], [1.676, 1.376, 24.224], [3.09, 6.809, 20.109], [1.674, 5.152, 22.84], [0.202, 6.807, 20.055], [3.413, 9.085, 21.071], [6.762, -0.474, 19.225], [6.926, 0.226, 24.66], [8.677, 6.618, 24.234], [-0.074, 7.913, 24.61], [5.177, 6.621, 24.236], [5.332, 0.882, 18.777], [6.921, 7.912, 24.611], [5.092, 3.581, 19.113], [3.568, 8.15, 15.122], [6.146, 3.508, 16.162], [4.281, 0.47, 12.214], [7.12, 2.906, 15.114], [5.516, 5.971, 19.975], [7.347, 7.576, 16.2], [8.35, 6.092, 19.584], [1.053, 8.446, 16.785], [9.921, 1.75, 13.673], [8.65, 10.187, 15.198], [3.924, 5.283, 16.137], [0.857, 2.374, 14.015], [8.358, 8.874, 16.674], [1.75, 0.375, 17.942], [1.975, 8.284, 15.536], [3.074, 0.448, 17.241], [1.629, 2.255, 12.652], [6.96, -0.23, 17.111], [-0.332, 7.967, 16.397], [5.241, 2.421, 16.661], [1.729, -0.35, 19.246], [4.241, 5.695, 17.539], [8.575, 1.529, 14.999], [1.554, 1.65, 15.125], [2.759, 4.329, 16.073], [3.695, 6.541, 15.27], [9.556, 2.154, 16.322], [-0.095, 4.822, 17.262]]}, "run_times": ["melt and quench of 2 cells with the learned potential PET-MAD, 64 runs (172 atoms): 2,113 to 5,304 s each on 4 vCPUs (AMD EPYC, Intel Xeon).", "r²SCAN relaxation, 128 runs (172 atoms): 117 to 1,075 s each on 16 vCPUs (AMD EPYC, Intel Xeon).", "HSE06 single point, 4 runs (172 atoms): 440 to 732 s each on 16 vCPUs (AMD EPYC, Intel Xeon)."]}